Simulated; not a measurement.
{"material": "amorphous Ta₅₆Si₃₄Hf₁₀ oxide", "family": "amorphous high-κ oxides", "design": {"base": "Ta", "second": "Si", "second_percent": 34, "third": "Hf", "third_percent": 10, "fourth": null, "fourth_percent": 0, "nitrogen": 0}, "nominal_atomic_percent": {"Hf": 3.05, "O": 69.51, "Si": 10.37, "Ta": 17.07}, "method": "One cell of this glass, which learned potentials quenched from the melt and DFT then relaxed. One cell's values scatter about the glass's. Springs kept the hot anions from pairing. So fast a quench leaves more disorder than a real glass has, and the composition may really crystallise or unmix. VASP then calculated the cells in r²SCAN+rVV10 at one k-point, without spin. A cell counts as relaxed if no force is over 0.15 eV/Å. A learned potential proposes how the ions follow a strain or a field, and directions in which it slides are pinned. That can leave one cell's modulus a fifth too high. The moduli are Voigt's averages, an upper bound. Neighbours are counted within 1.32 times the cation's usual distance to its three nearest anions, and their means are over the cations. The mean bond length averages each kind of bond's median. The formation energy is from the elements' crystals and molecules, whose runs had their own cutoff and k-meshes, with no correction. The electrons' responses are plain r²SCAN's. The spectrum is of independent electrons on a finer mesh, with the empty bands raised by HSE06's shift. Tauc's line is fitted where α is 30,000 to 200,000 per cm, and no gap is given where it ends well below the cells' lowest transitions. The index is at 633 nm, from ε∞ in a finite field, with that spectrum's dispersion.", "check_against_measurements": {"summary": "Against measurements on dense films and bulk glasses of oxides and oxynitrides, this method's mean error, and its root-mean-square error in a change, were: density 1% low and 5% (45 cases); Young's modulus 18% low and 21% (29 cases); index 1% high and 3% (34 cases); dielectric constant κ 3% low and 37% (76 cases); Tauc gap 13% low and 23% (31 cases, and 1 with no value). Over amorphous materials of all sorts, they were 1% high and 2% for 50 bond lengths, and 1% high and 13% for 53 coordination numbers. No formation energy or thermal conductivity was compared.", "properties": {"density": {"bar": "met", "least_change_taken_as_resolved": "12%"}, "Young's modulus": {"bar": "missed, with an error in a change of 21% (23% among films), against a bar of 11% and 64% for predicting no change", "least_change_taken_as_resolved": "26%"}, "refractive index": {"bar": "missed, with an error in a change of 4.1% among films, against a bar of 3.5% and 19% for predicting no change", "least_change_taken_as_resolved": "7%"}, "dielectric constant κ": {"bar": "missed, with an error in a change of 37% (45% among films), against a bar of 15% and 90% for predicting no change", "least_change_taken_as_resolved": "57%"}, "Tauc gap": {"bar": "missed, with an error in a change of 23%, against a bar of 9% and 39% for predicting no change", "least_change_taken_as_resolved": "26%"}, "mean bond length": {"bar": "missed, with an error in a change of 2.7% among films, against a bar of 2% and 22% for predicting no change", "least_change_taken_as_resolved": "4%"}, "mean coordination number": {"bar": "missed, with an error in a change of 13% (15% among films), against a bar of 10% and 69% for predicting no change", "least_change_taken_as_resolved": "17%"}}}, "atoms_in_the_cell": {"Hf": 3, "O": 68, "Si": 11, "Ta": 16}, "density_g_per_cm3": 5.622, "youngs_modulus_gpa": 68.556, "mean_coordination": 5.067, "mean_bond_length_angstrom": 1.871, "formation_energy_ev_per_atom": -3.036, "static_dielectric_constant": 10.188, "refractive_index": 1.837, "tauc_gap_ev": 4.903, "bulk_modulus_gpa": 37.297, "shear_modulus_gpa": 28.717, "electronic_dielectric_constant": 3.271, "hse06_gap_between_levels_at_gamma_ev": 4.927, "failures": [], "structure_from_the_learned_potential": {"cubic_cell_side_angstrom": 11.333, "positions_angstrom": {"Hf": [[8.084, 2.288, 0.461], [2.693, 6.358, 0.927], [0.033, 1.012, 9.54]], "O": [[10.466, 1.013, 5.822], [3.153, 2.809, 6.465], [2.144, 6.71, 8.554], [6.322, 10.568, 2.119], [3.285, 5.162, 2.381], [8.035, 0.056, 0.281], [1.369, 10.056, 4.594], [10.48, 9.448, 6.015], [10.836, 9.399, 1.065], [9.019, 10.907, 2.487], [2.834, 2.112, 1.33], [10.423, 4.983, 4.142], [5.948, 10.431, 6.694], [9.325, 7.19, 6.091], [1.658, 1.76, 8.584], [11.008, 5.13, 6.861], [2.385, 4.69, 11.254], [10.068, 1.894, 8.358], [4.022, 9.625, 3.869], [1.241, 4.277, 8.932], [9.725, 6.382, 1.034], [3.514, 2.838, 10.02], [9.889, 10.621, 10.136], [9.017, 3.218, 6.331], [8.33, 6.101, 3.145], [8.003, 3.879, 10.641], [4.348, 3.277, 3.792], [5.086, 3.577, 1.242], [0.039, 4.054, 1.748], [7.33, 1.659, 2.263], [4.304, 6.797, 10.635], [3.88, 0.567, 7.805], [0.997, 6.997, 1.72], [1.577, 2.751, 3.636], [5.865, 5.292, 3.052], [6.392, 7.881, 3.384], [9.825, 8.06, 10.34], [0.409, 10.927, 7.922], [2.362, 9.953, 1.974], [5.323, 9.15, 0.419], [7.232, 6.26, 9.744], [3.979, 7.635, 1.942], [9.665, 5.351, 9.074], [11.128, 7.624, 7.899], [2.858, 0.587, 3.494], [3.35, 9.967, 9.681], [7.361, 4.16, 8.203], [8.907, 9.057, 8.103], [0.449, 6.387, 10.482], [6.685, 6.856, 1.046], [4.735, 1.002, 5.132], [7.354, 0.108, 4.384], [7.504, 9.146, 10.448], [9.93, 1.55, 11.28], [3.455, 8.865, 7.521], [4.181, 0.144, 0.286], [7.647, 5.111, 5.795], [8.073, 0.873, 6.954], [5.304, 8.334, 9.022], [1.073, 11.137, 10.979], [8.71, 3.653, 1.857], [2.178, 8.324, 10.998], [6.157, 1.577, 11.139], [0.948, 2.511, 10.922], [0.024, 0.889, 1.951], [5.902, 10.91, 9.423], [1.961, 0.789, 6.051], [6.379, 2.683, 6.179]], "Si": [[9.959, 8.349, 7.065], [2.646, 1.537, 7.36], [9.034, 9.282, 9.711], [4.629, 4.361, 2.627], [9.444, 1.704, 6.904], [1.971, 3.564, 10.184], [8.147, 4.906, 9.43], [2.565, 10.357, 3.565], [7.52, 0.176, 2.776], [6.867, 6.476, 2.647], [7.434, 3.766, 6.654]], "Ta": [[3.273, 7.935, 9.272], [6.437, 0.73, 5.858], [4.68, 10.209, 8.073], [11.037, 7.547, 0.427], [4.34, 2.179, 0.214], [2.571, 10.231, 0.103], [6.266, 10.83, 11.224], [9.58, 5.375, 5.737], [1.031, 2.464, 1.856], [0.213, 5.87, 8.649], [5.11, 8.911, 2.515], [3.182, 2.088, 4.647], [6.167, 7.513, 10.619], [10.066, 11.112, 0.909], [0.342, 10.92, 6.09], [9.78, 5.003, 2.322]]}}, "structure_relaxed_by_dft": {"cubic_cell_side_angstrom": 11.255, "positions_angstrom": {"Hf": [[8.049, 2.268, 0.529], [2.63, 6.291, 0.935], [0.035, 1.022, 9.474]], "O": [[10.44, 1.074, 5.748], [3.199, 2.813, 6.413], [2.075, 6.668, 8.466], [6.343, 10.408, 2.098], [3.283, 5.063, 2.328], [8.014, 0.07, 0.306], [1.38, 9.933, 4.576], [10.318, 9.476, 5.953], [10.73, 9.291, 1.058], [9.001, 10.923, 2.504], [2.905, 2.137, 1.278], [10.464, 4.918, 4.113], [5.956, 10.251, 6.619], [9.082, 7.262, 5.967], [1.694, 1.761, 8.527], [10.621, 5.213, 6.78], [2.355, 4.693, 11.076], [10.044, 1.951, 8.269], [4.03, 9.571, 3.842], [1.178, 4.255, 8.779], [9.506, 6.29, 1.031], [3.538, 2.875, 9.849], [9.82, 10.556, 10.063], [8.874, 3.201, 6.209], [8.366, 6.044, 3.327], [7.918, 3.871, 10.682], [4.408, 3.199, 3.702], [5.142, 3.616, 1.145], [0.124, 4.02, 1.629], [7.14, 1.635, 2.255], [4.292, 6.692, 10.591], [3.923, 0.552, 7.713], [0.874, 6.826, 1.722], [1.613, 2.797, 3.6], [5.895, 5.24, 3.038], [6.363, 7.815, 3.538], [9.674, 7.98, 10.249], [0.423, 10.866, 7.864], [2.356, 9.842, 1.952], [5.174, 9.101, 0.418], [7.178, 6.221, 9.755], [3.949, 7.514, 1.983], [9.605, 5.285, 9.145], [10.942, 7.612, 7.802], [2.784, 0.591, 3.43], [3.276, 9.868, 9.547], [7.339, 4.12, 8.203], [8.736, 9.049, 8.043], [0.406, 6.383, 10.368], [6.687, 6.949, 1.184], [4.724, 0.933, 5.039], [7.335, 0.103, 4.39], [7.422, 9.11, 10.446], [9.9, 1.561, 11.206], [3.471, 8.725, 7.427], [4.181, 0.175, 0.244], [7.422, 5.084, 5.772], [8.054, 0.846, 6.922], [5.284, 8.261, 8.994], [1.072, 11.035, 10.911], [8.749, 3.536, 1.99], [2.227, 8.224, 10.957], [6.166, 1.564, 10.989], [0.986, 2.48, 10.809], [0.102, 0.852, 1.945], [5.865, 10.81, 9.343], [1.984, 0.804, 5.99], [6.252, 2.624, 6.26]], "Si": [[9.772, 8.357, 6.973], [2.685, 1.539, 7.301], [8.925, 9.242, 9.646], [4.667, 4.317, 2.571], [9.391, 1.74, 6.822], [1.963, 3.541, 10.011], [8.082, 4.865, 9.447], [2.558, 10.268, 3.536], [7.464, 0.174, 2.785], [6.902, 6.457, 2.771], [7.326, 3.729, 6.647]], "Ta": [[3.251, 7.834, 9.206], [6.395, 0.69, 5.868], [4.679, 10.077, 7.985], [10.848, 7.439, 0.426], [4.376, 2.227, 0.12], [2.604, 10.146, 0.092], [6.231, 10.762, 11.152], [9.307, 5.459, 5.509], [1.11, 2.43, 1.827], [0.125, 5.843, 8.525], [5.111, 8.786, 2.525], [3.203, 2.074, 4.599], [6.102, 7.463, 10.628], [10.037, 11.04, 0.912], [0.351, 10.864, 6.03], [9.842, 4.921, 2.313]]}}, "run_times": ["melt and quench on the learned potential PET-MAD-S 1.6 (with VASP's single points, to correct its pressure), 6 runs (98 to 102 atoms): 7,074 to 8,466 s each on 4 vCPUs (AMD EPYC).", "r²SCAN+rVV10 relaxation in VASP, 6 runs (98 to 102 atoms): 439 to 2,203 s each on 16 vCPUs (AMD EPYC).", "r²SCAN response to a field in VASP, 4 runs (98 to 102 atoms): 2,095 to 3,814 s each on 16 vCPUs (AMD EPYC).", "r²SCAN+rVV10 force constants in VASP, 4 runs (98 to 102 atoms): 851 to 990 s each on 16 vCPUs (AMD EPYC).", "r²SCAN+rVV10 elastic constants in VASP, with no result: 1,662 s on 16 vCPUs (AMD EPYC).", "HSE06 levels in VASP, 4 runs (98 to 102 atoms): 224 to 435 s each on 16 vCPUs (AMD EPYC).", "r²SCAN optical spectrum in VASP, 4 runs (98 to 102 atoms): 825 to 1,119 s each on 16 vCPUs (AMD EPYC).", "r²SCAN+rVV10 elastic constants in VASP, 5 runs (98 to 102 atoms): 1,368 to 1,551 s each on 16 vCPUs (AMD EPYC)."]}